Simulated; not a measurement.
{"title": "A matched pair for the selective deposition of Ru: Ru(tmm)(CO)₃, with aniline as the inhibitor, on Ru(0001) and on H-terminated Si₃N₄", "precursor": "Ru(tmm)(CO)₃ [tricarbonyl(trimethylenemethane)ruthenium]", "inhibitor": "aniline", "co-reactant": "H₂ [hydrogen]", "series": ["Selective deposition: Ru(tmm)(CO)₃ [tricarbonyl(trimethylenemethane)ruthenium], after aniline, on two surfaces. The first is bare Ru(0001), and the second is each member in turn"], "method": "Plane-wave PAW DFT, on periodic slabs. Learned potentials quenched any glass and proposed the poses and paths, and r²SCAN+rVV10 refined the lowest, so it gives the structures, bond lengths and charges. The other functionals' energies are single points on those structures, with hybrids only where the slab has a gap. A lower pose or path may exist, and only a few sorts of first reaction were searched. On a layer those were up to three sorts at what is left of the surface, and one attack on the inhibitor.", "known_errors": "Such calculations failed our test of whether they predict a measured selectivity. A kinetic rule, which we fixed beforehand, turned their energies into a call of growth on one surface, on the other, or with no selectivity. It was right for 22 of 50 published cases (44%), where always saying “no selectivity” is right for 25. Of the 25 selective cases it got 6 and had 3 backwards, and it called 9 of the other 25 selective. Where all the functionals agreed it was right for 19 of 38. On 24 further cases it got 11, as does that same guess. This tests the slabs, the energies and that rule together, and says nothing of any one energy's accuracy. The simpler comparisons of rates that are given here weren't tested themselves, and neither they nor the methods' agreement should be read as a forecast of whether or where a film grows. Each surface is one small, ideal patch, which is taken to stay as it is. A rate is that of the most reactive site that was found, however scarce, so a face with few such sites can seem as reactive as one with many. Steps, grain boundaries, dirt, later reactions, the precursor's decomposition in the gas and the growth of nuclei are left out, so a ratio of first steps' rates isn't a film's selectivity. This method's transition states missed our check against measurements: r²SCAN+rVV10 put 18 of 19, mostly of small molecules on silicon and metals, lower against the gas than experiments do, and was off by 0.38 eV on average (76% of their mean size, or 3.7 decades in a rate at 250 °C), and rev-vdW-DF2 by 0.30 eV (59%). A second check judged r²SCAN+rVV10's mean errors by pass marks that we fixed beforehand. Its measurements are mostly of small molecules, and its desorptions mostly of weakly bound ones, near 200 K. The 55 free-energy barriers to desorption from metals were 22% off, mostly too high, which passes, but is no better than guessing one value for all (rev-vdW-DF2 was 30% off, mostly too low, and misses). Without Au and Ag r²SCAN+rVV10's error is 32%, which would miss. The 31 on bare oxides and graphite were 18% off, which passes (rev-vdW-DF2 was 29% off, and misses). The 20 prefactors of desorption were 1.5 decades off, mostly too high, which only just passes, but is no better than guessing one value for all. The 16 free-energy barriers to a first reaction on metals were 26% off, mostly too low, which misses (rev-vdW-DF2 was 26% off, mostly too low, and misses). The 14 free-energy barriers to a layer's decomposition on metals were 51% off, mostly too high, which misses, and is no better than guessing one value for all (rev-vdW-DF2 was 50% off, and misses). The worst was four times too high, in a perfect layer that left its fragments no free site, and 3 more layers gave no value. The 10 chances that a precursor reacts at a collision were 4.2 decades off, too high in 8, which misses, and is no better than guessing one value for all (rev-vdW-DF2 was 4.0 decades off, too high in 8, and misses). About half of those references are our estimates from the dose that saturates a face, whereas the calculation is for its best site. The 12 chances that H₂ or CH₄ reacts at a collision with a metal were 1.6 decades off, too high in 12, which passes (rev-vdW-DF2 was 1.0 decades off, too high in 10, and passes). The 43 full layers' densities were 27% off, which misses. On metals the outcome was right for 42 of 43 molecules that react on heating, and 18 of 27 that leave whole, which misses. Another 5 of its slowest cases hadn't ended. No rate was checked for a precursor of Mo, Ru or Hf, on a native oxide, or for any precursor on a layer.", "definitions": "Energies are electronic ones, in eV, with no zero-point term. A binding energy, a top and a reaction energy count from the surface and the molecule apart, and are negative where they lie lower. A reaction's top is its highest saddle, or what stands in for one, and its products may lie higher still. Its barrier is that top above the whole molecule's bound state, as it's given. No barrier was searched between that state and the gas or a path's start, so the desorption barrier is taken as the binding's size. A reaction's values are those of the site where its path was followed, and its product may lie lower at another. A table of the fastest reaction's rates takes each method's own fastest at each temperature. But on a layer each reaction's way in from the gas was followed too, and gives the top where it's the harder step. A layer's loss counts from the intact layer, with any co-reactant apart. It's that of one of the better-held molecules, so a weaker one may go sooner, and the last ones later. A method that has no value for it is given r²SCAN+rVV10's in the fates. Those and the uptakes are a freshly dosed layer's, before any co-reactant. A star marks what is bound to the surface, and ·H a molecule or ligand that has taken up a hydrogen.", "rates": {"about": "Rates are by transition-state theory, from each named method's energies on r²SCAN+rVV10's structures, with a value for each temperature. The spread is the range of the methods' logarithms. rev-vdW-DF2 and optB88-vdW are close kin, so their agreement shows little. Gases are ideal, with their translation, rigid rotation, symmetry number and spin. Calculated vibrations are r²SCAN+rVV10's harmonic ones, of the whole molecule and of the surface's light atoms that it engages. A small imaginary one counts as real, and any under 50 cm⁻¹ is raised to that. Estimated vibrations come from a rule of ours, which turns a gas's rigid motions into soft vibrations and is fitted to calculated ones, so their prefactors are only typical ones. On 919 calculated states, most of them outside that fit, it misses the free energy's thermal part by 12% on average (about 13-fold in a rate at 280 °C), and by far more with bulky ligands, so it's shifted to match a like calculated state where there is one. For a bulky precursor that is bonded or reacting on an insulator's layer, that shift instead comes from fits of ours to how tightly its structure is held, made on about 4,000 calculated states. With each face left out in turn, they miss those states' thermal part by 5% on average (about threefold in a rate at 250 °C). They're less sure in the most crowded states, and at a top that is no saddle. On a conductor's layer the same fits are used, and are less sure, since they were made on insulators. They're corrected there by half of their mean miss on the clean face, for that precursor or else for others. Every site is taken to cover 0.2 nm², to match the calculated one, to ignore its neighbours and to trap each molecule that strikes it while it's empty. Desorption follows from that by detailed balance. “At once” marks a constant over kT/h, about 10¹³ s⁻¹, where this theory fails and no spread is given. A reaction's rate is how fast an unreacted site is converted for good, if that were its only reaction. A product can fall back until its by-product leaves, or until a further step uses it up, which is assumed to take a second. Only the time that a site spends unreacted is counted, so a rate can exceed that step's. A layer's group that leaves as a molecule counts as lost only once it's in the gas. An H atom that splits off an arriving molecule on a metal is assumed not to return. The rate includes the wait for a molecule, so it can't exceed the collisions, and methods that all reach that limit may still differ on the barrier. Tunnelling, other conformers and a weakly bound molecule's free gliding are left out, so the spread isn't the whole error. These are single steps on an ideal face, and not rates of growth.", "celsius": [150, 250, 350], "pressures_Pa": {"precursor": 10, "inhibitor": 100, "co-reactant": 100}}, "surfaces": {"Ru(0001)": {"is": "bare Ru(0001)", "work_function_eV": {"r²SCAN+rVV10": 5.15}}, "H-terminated Si₃N₄": {"is": "β-Si₃N₄(0001) with 6.0 Si–H and 6.0 NH per nm²", "note": "The crystal's own narrow channels run straight through the slab, to its held back.", "slab's_band_edges_from_the_vacuum_eV": {"r²SCAN+rVV10": {"highest_filled": -5.17, "lowest_empty": -0.59}, "HSE06-D3(BJ)": {"highest_filled": -5.73, "lowest_empty": -0.74}}}}, "precursor_on_the_clean_surfaces": {"Ru(0001)": {"cell": "1.01 nm², 64 atoms before the gas, 3×3 k-points and 540 eV", "doubts": ["Some of these results are doubtful; see the notes after them."], "whole_molecule": {"held_by": "10 bonds between its C and the face's Ru, 3 bonds between its Ru and the face's Ru and 1 bond between its O and the face's Ru", "shortest_distances_Å": {"its C to the face's Ru": 2.0, "its Ru to the face's Ru": 2.66, "its O to the face's Ru": 2.19}, "its_most_stretched_bond": "Ru–C, by 61%", "bader_charge_of_the_bound_molecule_e": -1.39, "binding_energy_eV": {"r²SCAN+rVV10": -4.17, "rev-vdW-DF2": -3.54, "optB88-vdW": -3.2, "spread": "0.97 eV (23%)"}, "vibrations": "calculated", "desorption": {"log10_rate_constant_per_second": {"r²SCAN+rVV10": [-32.3, -22.5], "rev-vdW-DF2": [-24.7, -16.3, -10.7], "optB88-vdW": [-20.7, -13.1, -8.0]}}}, "fastest_reaction_by_r²SCAN+rVV10_at_250_C": {"equation": "Ru(tmm)(CO)₃ → C₇H₅O₃Ru* + H*, by C–H scission", "doubts": ["Its top is the highest structure on the lowest way through all that DFT's search calculated, and may be no true saddle.", "Some of these results are doubtful; see the notes after them."], "sort": "scission of one of its C–H bonds", "lengths_at_its_top_Å": {"C–H, parting": 1.57}, "bader_charge_of_the_gas's_atoms_at_its_end_e": -1.74, "barrier_eV": {"r²SCAN+rVV10": 0.26, "rev-vdW-DF2": 0.26, "optB88-vdW": 0.31, "spread": "0.05 eV (19%)"}, "reaction_energy_eV": {"r²SCAN+rVV10": -4.55, "rev-vdW-DF2": -3.88, "optB88-vdW": -3.49, "spread": "1.06 eV (23%)"}, "vibrations": "calculated", "notes_on_the_results": {"doubts": ["An approximate top stands in for its transition state, so its rate is rough."]}}, "other_reactions": [{"equation": "Ru(tmm)(CO)₃ → Ru(tmm)(CO)₂* + CO*", "doubts": ["Some of these results are doubtful; see the notes after them."], "r²SCAN+rVV10": {"reaction_energy_eV": -4.26}, "notes_on_the_results": {"doubts": ["At 250 °C its product mostly falls back.", "Its top has no imaginary vibration among the atoms that were moved, so it's very flat, or needs more of the face to move.", "Its reaction energy is that of a lower form of the product, to which no way was calculated."]}}], "notes_on_the_results": {"doubts": ["The bound molecule has a bond far longer than in the gas (Ru–C, by 61%), so it's only loosely called whole. Its binding, and the barriers that count from it, are those of a molecule that has already opened or partly come apart."]}}, "H-terminated Si₃N₄": {"cell": "1.50 nm², 141 atoms before the gas, 1×1 k-points and 540 eV", "whole_molecule": {"held_by": "no bond or hydrogen bond, going by distances", "shortest_distances_Å": {"its C to the face's H": 2.5}, "bader_charge_of_the_bound_molecule_e": -0.02, "binding_energy_eV": {"r²SCAN+rVV10": -0.53, "rev-vdW-DF2": -0.46, "optB88-vdW": -0.65, "HSE06-D3(BJ)": -0.63, "ωB97M-V": -0.59, "spread": "0.19 eV (36%)"}, "vibrations": "calculated", "desorption": {"log10_rate_constant_per_second": {"r²SCAN+rVV10": [11.9, "at once"], "rev-vdW-DF2": [12.7, "at once", "at once"], "optB88-vdW": [10.5, 11.8, 12.6], "HSE06-D3(BJ)": [10.8, 12.0, 12.8], "ωB97M-V": [11.2, 12.3, 13.1]}}}, "fastest_reaction_by_r²SCAN+rVV10_at_250_C": {"equation": "Ru(tmm)(CO)₃ → Ru(tmm)(CO)₂* + CO", "doubts": ["Some of these results are doubtful; see the notes after them."], "sort": "loss of its CO to the gas", "lengths_at_its_top_Å": {"Ru–C, parting": 5.18, "Ru–N, forming": 3.01}, "barrier_eV": {"rev-vdW-DF2": 1.59, "optB88-vdW": 1.55, "HSE06-D3(BJ)": 1.44, "ωB97M-V": 1.29}, "vibrations": "calculated and estimated", "notes_on_the_results": {"doubts": ["A constrained structure stands in for its transition state, so its rate is rough."]}}, "other_reactions": [{"equation": "Si–H* + Ru(tmm)(CO)₃ → Si–Ru(CO)₃(tmm·H)*", "doubts": ["Some of these results are doubtful; see the notes after them."], "r²SCAN+rVV10": {"reaction_energy_eV": -0.53}, "notes_on_the_results": {"doubts": ["Its top is a constrained structure, and no saddle.", "Its reaction energy is that of a lower form of the product, to which no way was calculated."]}}, {"equation": "N–H* + Ru(tmm)(CO)₃ → N–Ru(CO)₃(tmm·H)*", "doubts": ["Some of these results are doubtful; see the notes after them."], "r²SCAN+rVV10": {"reaction_energy_eV": 0.23}, "notes_on_the_results": {"doubts": ["Its reaction energy is that of a lower form of the product, to which no way was calculated."]}}]}}, "inhibitor_on_the_clean_surfaces": {"Ru(0001)": {"cell": "1.01 nm², 64 atoms before the gas, 3×3 k-points and 510 eV", "whole_molecule": {"held_by": "3 bonds between its C and the face's Ru and 1 bond between its N and the face's Ru", "shortest_distances_Å": {"its C to the face's Ru": 2.15, "its N to the face's Ru": 2.21}, "its_most_stretched_bond": "C–C, by 4%", "bader_charge_of_the_bound_molecule_e": -0.29, "binding_energy_eV": {"r²SCAN+rVV10": -3.48, "rev-vdW-DF2": -3.03, "optB88-vdW": -2.75, "spread": "0.73 eV (21%)"}, "vibrations": "calculated", "desorption": {"log10_prefactor_per_second_at_250_C": 19.0, "log10_rate_constant_per_second": {"r²SCAN+rVV10": [-22.2, -14.3, -8.9], "rev-vdW-DF2": [-16.8, -10.0, -5.3], "optB88-vdW": [-13.5, -7.2, -3.0], "spread": [8.7, 7.1, 5.9]}}}, "fastest_reaction_by_r²SCAN+rVV10_at_250_C": {"equation": "aniline → NHPh* + H*, by N–H scission", "doubts": ["Some of these results are doubtful; see the notes after them."], "sort": "scission of its N–H bond", "lengths_at_its_top_Å": {"N–H, parting": 1.45}, "bader_charge_of_the_gas's_atoms_at_its_end_e": -1.01, "barrier_eV": {"r²SCAN+rVV10": 0.95, "rev-vdW-DF2": 0.91, "optB88-vdW": 0.94, "spread": "0.04 eV (4%)"}, "top_eV": {"r²SCAN+rVV10": -2.53, "rev-vdW-DF2": -2.12, "optB88-vdW": -1.8, "spread": "0.73 eV (29%)"}, "reaction_energy_eV": {"r²SCAN+rVV10": -3.47, "rev-vdW-DF2": -3.03, "optB88-vdW": -2.73, "spread": "0.74 eV (21%)"}, "vibrations": "calculated and estimated", "log10_prefactor_per_second_at_250_C": 13.3, "notes_on_the_results": {"doubts": ["By r²SCAN+rVV10 at 250 °C its H could return within a second, so its rate holds only if that H is carried off.", "Its reaction energy is that of a lower form of the product, to which no way was calculated."]}}, "log10_rate_of_the_fastest_reaction_per_site_per_second": {"r²SCAN+rVV10": [4.1, 5.3, 5.3], "rev-vdW-DF2": [4.6, 5.3, 5.3], "optB88-vdW": [4.2, 5.3, 5.3], "spread": [0.5, 0.0, 0.0]}, "other_reactions": [{"equation": "aniline → C₆H₆N* + H*, by C–H scission", "r²SCAN+rVV10": {"top_eV": -2.55, "reaction_energy_eV": -3.14}}]}, "H-terminated Si₃N₄": {"cell": "1.50 nm², 141 atoms before the gas, 1×1 k-points and 510 eV", "whole_molecule": {"held_by": "1 hydrogen bond between its N and the face's H", "shortest_distances_Å": {"its N to the face's H": 2.13}, "bader_charge_of_the_bound_molecule_e": 0.04, "binding_energy_eV": {"r²SCAN+rVV10": -0.63, "rev-vdW-DF2": -0.6, "optB88-vdW": -0.75, "HSE06-D3(BJ)": -0.75, "ωB97M-V": -0.71, "spread": "0.15 eV (24%)"}, "vibrations": "calculated", "desorption": {"log10_prefactor_per_second_at_250_C": 16.9, "log10_rate_constant_per_second": {"r²SCAN+rVV10": [10.7, 11.9, 12.7], "rev-vdW-DF2": [11.1, 12.3, 13.0], "optB88-vdW": [9.3, 10.8, 11.8], "HSE06-D3(BJ)": [9.3, 10.8, 11.7], "ωB97M-V": [9.8, 11.2, 12.1], "spread": [1.8, 1.5, 1.3]}}}, "fastest_reaction_by_r²SCAN+rVV10_at_250_C": {"equation": "Si–H* + aniline → Si–NHPh* + H₂", "sort": "coupling of its N–H with the face's Si–H, which frees H₂", "lengths_at_its_top_Å": {"Si–H, parting": 1.79, "N–H, parting": 1.26, "H–H, forming": 1.02, "N–Si, forming": 1.96}, "barrier_eV": {"r²SCAN+rVV10": 2.32, "rev-vdW-DF2": 2.28, "optB88-vdW": 2.39, "HSE06-D3(BJ)": 2.38, "ωB97M-V": 2.51, "spread": "0.23 eV (10%)"}, "top_eV": {"r²SCAN+rVV10": 1.69, "rev-vdW-DF2": 1.68, "optB88-vdW": 1.64, "HSE06-D3(BJ)": 1.63, "ωB97M-V": 1.8, "spread": "0.17 eV (10%)"}, "reaction_energy_with_the_by_product_in_the_gas_eV": {"r²SCAN+rVV10": -0.64, "rev-vdW-DF2": -0.59, "optB88-vdW": -0.7, "HSE06-D3(BJ)": -0.67, "ωB97M-V": -0.68, "spread": "0.11 eV (17%)"}, "the_same_with_the_product_settled_to_a_lower_form_which_the_rates_do_not_use_eV": {"r²SCAN+rVV10": -0.75, "rev-vdW-DF2": -0.68, "optB88-vdW": -0.81, "HSE06-D3(BJ)": -0.79, "ωB97M-V": -0.79, "spread": "0.13 eV (17%)"}, "desorption_barrier_of_the_by_product_eV": {"r²SCAN+rVV10": 0.09, "rev-vdW-DF2": 0.09, "optB88-vdW": 0.12, "HSE06-D3(BJ)": 0.11, "ωB97M-V": 0.11, "spread": "0.03 eV"}, "vibrations": "calculated", "log10_prefactor_per_second_at_250_C": 12.2}, "log10_rate_of_the_fastest_reaction_per_site_per_second": {"r²SCAN+rVV10": [-19.2, -15.5], "rev-vdW-DF2": [-19.1, -15.3, -12.8], "optB88-vdW": [-18.5, -14.9, -12.5], "HSE06-D3(BJ)": [-18.5, -14.9, -12.4], "ωB97M-V": [-20.5, -16.6, -13.8]}, "other_reactions": [{"equation": "aniline → NHPh* + H*, by N–H scission, opening one of the face's Si–N bonds", "r²SCAN+rVV10": {"top_eV": 1.36}, "notes_on_the_results": {"doubts": ["At 250 °C its product mostly falls back."]}}]}}, "inhibitor_layers": {"Ru(0001)": {"form": "a layer of C₆H₆N from aniline, held by N–Ru and C–Ru bonds (aniline → C₆H₆N* + ½ H₂)", "molecules_in_the_cell": 3, "molecules_per_nm2": 1.9, "height_Å": 2.6, "bonds_to_the_face": {"N–Ru": {"for_each_molecule": 1.0, "mean_Å": 2.14}, "C–Ru": {"for_each_molecule": 4.7, "mean_Å": 2.28}}, "share_of_the_face_hidden_from_above": 0.74, "widest_opening_from_above_Å": 3.6, "widest_opening_with_one_missing_Å": 6.8, "energy_of_adding_the_first_eV": {"r²SCAN+rVV10": -2.85, "rev-vdW-DF2": -2.47, "optB88-vdW": -2.26, "spread": "0.59 eV (21%)"}, "loss_by_H₂": {"equation": "C₆H₆N* + H₂ → aniline + H*", "doubts": ["Some of these results are doubtful; see the notes after them."], "top_eV": {"rev-vdW-DF2": -0.07, "optB88-vdW": 0.04}, "note": "In r²SCAN+rVV10 its top is crossed far faster than this, and the rate is set by the escape of what leaves.", "reaction_energy_with_the_by_product_adsorbed_eV": {"rev-vdW-DF2": -0.86, "optB88-vdW": -0.77}, "reaction_energy_with_the_by_product_in_the_gas_eV": {"r²SCAN+rVV10": 1.84, "rev-vdW-DF2": 1.58, "optB88-vdW": 1.45, "spread": "0.39 eV (21%)"}, "vibrations": "calculated", "log10_rate_per_molecule_per_second": {"r²SCAN+rVV10": [-14.5, -9.3, -6.3], "rev-vdW-DF2": [-10.7, -6.8, -4.2], "optB88-vdW": [-9.2, -5.6, -3.2], "spread": [5.3, 3.7, 3.1]}, "notes_on_the_results": {"doubts": ["The layer is crowded, in that its weakest molecule gains 0.5 eV less than a lone one in r²SCAN+rVV10. Any one molecule's loss can relieve that, so a fast loss may only thin the layer."]}}}, "H-terminated Si₃N₄": {"no_layer": "No layer was built, since by r²SCAN+rVV10 the whole molecule leaves within a second even at 100 °C, and no reaction that was found would leave a lasting product within an hour at 1 kPa and up to 400 °C."}}, "precursor_on_a_full_layer": {"Ru(0001)": {"cell": "1.57 nm², with 139 atoms in the slab and its layer, 2×2 k-points and a cutoff of 540 eV", "not_searched": ["No further reaction was searched, since in the learned potential the precursor reacts freely with the face itself."], "whole_molecule": {"held_by": "bonding of its C to the face's Ru, bonding of its Ru to the face's Ru, bonding of its O to the face's Ru and hydrogen bonding of its O to an inhibitor's H", "shortest_distances_Å": {"its C to the face's Ru": 1.94}, "height_of_its_Ru_above_the_undisturbed_layer's_highest_heavy_atom_Å": 0.1, "bader_charge_of_the_bound_molecule_e": -1.5, "binding_energy_eV": {"r²SCAN+rVV10": -3.82, "rev-vdW-DF2": -3.33, "optB88-vdW": -3.19, "spread": "0.63 eV (16%)"}, "vibrations": "estimated", "desorption": {"log10_prefactor_per_second_at_250_C": 20.4, "log10_rate_constant_per_second": {"r²SCAN+rVV10": [-24.7, -16.1, -10.2], "rev-vdW-DF2": [-18.9, -11.3, -6.3], "optB88-vdW": [-9.9, -5.1]}}}, "fastest_reaction_by_r²SCAN+rVV10_at_250_C": {"equation": "Ru(tmm)(CO)₃ → Ru(tmm)(CO)₂* + CO*", "doubts": ["Some of these results are doubtful; see the notes after them."], "sort": "scission of its Ru–CO bond", "lengths_at_its_top_Å": {"Ru–C, parting": 2.75}, "barrier_eV": {"r²SCAN+rVV10": 0.11, "rev-vdW-DF2": 0.12, "optB88-vdW": 0.13, "spread": "0.02 eV (18%)"}, "top_eV": {"r²SCAN+rVV10": -3.72, "rev-vdW-DF2": -3.21, "optB88-vdW": -3.06, "spread": "0.66 eV (18%)"}, "reaction_energy_eV": {"r²SCAN+rVV10": -4.05, "rev-vdW-DF2": -3.57, "optB88-vdW": -3.37, "spread": "0.68 eV (17%)"}, "vibrations": "estimated", "notes_on_the_results": {"doubts": ["By r²SCAN+rVV10 at 250 °C its product mostly falls back, so its rate rests on the assumed further step, and would be higher if that is quicker."]}}, "log10_rate_of_the_fastest_reaction_per_site_per_second": {"r²SCAN+rVV10": [2.9, 2.4, 2.0], "rev-vdW-DF2": [2.9, 2.4, 2.1], "optB88-vdW": [2.3, 1.9, 1.6], "spread": [0.6, 0.5, 0.5]}}}, "precursor_on_a_layer_with_one_molecule_missing": {"Ru(0001)": {"cell": "1.57 nm², with 126 atoms in the slab and its layer, 2×2 k-points and a cutoff of 540 eV", "not_searched": ["No further reaction was searched, since in the learned potential the precursor reacts freely with the face itself."], "whole_molecule": {"held_by": "bonding of its C to the face's Ru, bonding of its Ru to the face's Ru and bonding of its O to the face's Ru", "shortest_distances_Å": {"its C to the face's Ru": 1.94}, "height_of_its_Ru_above_the_undisturbed_layer's_highest_heavy_atom_Å": 0.1, "bader_charge_of_the_bound_molecule_e": -1.24, "binding_energy_eV": {"r²SCAN+rVV10": -4.12, "rev-vdW-DF2": -3.48, "optB88-vdW": -3.31, "spread": "0.81 eV (20%)"}, "vibrations": "estimated", "desorption": {"log10_prefactor_per_second_at_250_C": 18.9, "log10_rate_constant_per_second": {"r²SCAN+rVV10": [-30.0, -20.6, -14.3], "rev-vdW-DF2": [-22.3, -14.4, -9.1], "optB88-vdW": [-20.3, -12.8, -7.7], "spread": [9.7, 7.8, 6.6]}}}, "fastest_reaction_by_r²SCAN+rVV10_at_250_C": {"equation": "Ru(tmm)(CO)₃ → Ru(tmm)(CO)₂* + CO*", "doubts": ["Some of these results are doubtful; see the notes after them."], "sort": "scission of its Ru–CO bond", "lengths_at_its_top_Å": {"Ru–C, parting": 2.36}, "barrier_eV": {"r²SCAN+rVV10": 0.18, "rev-vdW-DF2": 0.15, "optB88-vdW": 0.12, "spread": "0.06 eV (33%)"}, "top_eV": {"r²SCAN+rVV10": -3.94, "rev-vdW-DF2": -3.33, "optB88-vdW": -3.19, "spread": "0.75 eV (19%)"}, "reaction_energy_eV": {"r²SCAN+rVV10": -4.14, "rev-vdW-DF2": -3.57, "optB88-vdW": -3.38, "spread": "0.76 eV (18%)"}, "vibrations": "estimated", "notes_on_the_results": {"doubts": ["By r²SCAN+rVV10 at 250 °C its product mostly falls back, so its rate rests on the assumed further step, and would be higher if that is quicker, as when its parts move apart on the metal or one of them desorbs."]}}, "log10_rate_of_the_fastest_reaction_per_site_per_second": {"r²SCAN+rVV10": [0.5, 0.4, 0.4], "rev-vdW-DF2": [1.3, 1.1, 1.0], "optB88-vdW": [1.1, 0.9, 0.8], "spread": [0.8, 0.7, 0.6]}}}, "comparison": {"about": "These are calculated steps on ideal slabs, and no forecast of whether or where a film grows, even where the methods agree. A rule that we built on such steps called 22 of 50 published cases of selective deposition rightly (44%), where always saying “no selectivity” gets 25. What follows comes from the same states as the rates above. The precursor's uptake is how often an empty site gains it for at least a second. Where the bound molecule stays that long, every collision is assumed to count, less any that a calculated saddle before that state turns back. Otherwise it's the collisions times the chance of its likeliest reaction that leaves its central atom there. It has a range where a product can fall back or carry that atom off, or where the whole molecule, if it ignored its neighbours, would fill most sites but leaves within a second, as the further step that uses that state up takes a second or no time. Where r²SCAN+rVV10 has a by-product leave within that second, its calculated exit is the further step, and gives no range. By our own criterion the inhibitor stays where a lone molecule takes the layer's form within 100 s at 100 Pa, and then can't return to the gas within a second. A form that loses an H to a metal, or an acidic one to a bare metallic nitride's N or a metal's adsorbed O (whose hop to the metal is assumed), stays instead unless it's over 0.2 eV uphill in free energy, with that H adsorbed or gone as H₂ at 0.1 Pa, and always where we lack the H's energy. The layer is then taken to be complete, unless heat removes one of its molecules, or takes one over the top of a scission on a metal (other than a β hydrogen's), within a second, which may only thin it, and the precursor then has no rate. Nor has it where a form that wouldn't last crosses such a top, or loses one of two fragments other than H, sooner than it returns to the gas. Otherwise, where no form stays the surface is taken to be clean, though a few molecules may still break there, and where only another form does, whose layer wasn't calculated, the precursor has no rate. A layer is full by our own cut-off on what a further molecule gains, and a missing molecule's site is as it was before the inhibitor came. Further bonds, cross-links and reactions of a molecule's leftover ligands are left out, and only a few sorts of loss were searched. A form that has given off a by-product is assumed not to return, though on a hydroxylated oxide it might, by taking a neighbouring OH's proton.", "the_inhibitor's_fate": {"Ru(0001)": {"note": "These leave out its decomposition, which has no calculated rate.", "r²SCAN+rVV10": ["stays unless it decomposes", "stays unless it decomposes", "stays unless it decomposes"], "rev-vdW-DF2": ["stays unless it decomposes", "stays unless it decomposes", "stays unless it decomposes"], "optB88-vdW": ["stays unless it decomposes", "stays unless it decomposes", "stays unless it decomposes"]}, "H-terminated Si₃N₄": {"r²SCAN+rVV10": ["reacts too slowly to stay", "reacts too slowly to stay", "reacts too slowly to stay"], "rev-vdW-DF2": ["reacts too slowly to stay", "reacts too slowly to stay", "reacts too slowly to stay"], "optB88-vdW": ["reacts too slowly to stay", "reacts too slowly to stay", "reacts too slowly to stay"], "HSE06-D3(BJ)": ["reacts too slowly to stay", "reacts too slowly to stay", "reacts too slowly to stay"], "ωB97M-V": ["reacts too slowly to stay", "reacts too slowly to stay", "reacts too slowly to stay"]}}, "log10_of_the_precursor's_uptake_on_Ru(0001)_over_that_on_H-terminated Si₃N₄": {"without the inhibitor": {"rev-vdW-DF2": [20.5, 17.5, 15.4], "optB88-vdW": [17.9, 15.3, 13.6]}}, "at_250_C": {"the inhibitor": "By r²SCAN+rVV10, on Ru(0001) the inhibitor stays unless it decomposes, and on H-terminated Si₃N₄ it reacts too slowly to stay. On Ru(0001) one more molecule would still lower the free energy, by about 0.2 eV, so a real layer may be denser, and may block better. On Ru(0001) no rate is given for the layer's loss by heat. The film's own surface is like Ru(0001), so in this model further doses of the inhibitor would fare on the film as they do there.", "without the inhibitor": "By r²SCAN+rVV10, on Ru(0001) the precursor binds by 4.2 eV and stays, and is assumed to be taken up at every collision, which is an upper limit, as any barrier on its way in is left out. On Ru(0001) its bound state already has a bond far longer than in the gas, and so is partly reacted. On H-terminated Si₃N₄ the precursor is taken up by reacting (Ru(tmm)(CO)₃ → Ru(tmm)(CO)₂* + CO), at under 10^-10 s⁻¹. On H-terminated Si₃N₄ the top is no saddle, so the rate is rough. Its calculated uptake is at least tenfold faster on Ru(0001) by all 3 methods."}}, "run_times": {"about": "Measured hours of all the calculations that this pair draws on, most of which other records share. A card is a GPU.", "programs": ["dft", "dft", "PET-MAD-S 1.6.0", "dft-python", "simple-dftd3 1.7"], "r²SCAN+rVV10": {"core_hours": 1385.76}, "rev-vdW-DF2": {"core_hours": 146.02}, "optB88-vdW": {"core_hours": 152.95}, "HSE06-D3(BJ)": {"core_hours": 35.97}, "ωB97M-V": {"core_hours": 147.64, "card_hours": 0.01}, "searches, and other runs": {"core_hours": 514.96, "card_hours": 0.26}}}